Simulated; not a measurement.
{"formula": "Cu4SnP10", "space_group": "R3m", "property": "band gap under pressure", "method": {"name": "r²SCAN, from cells of slightly less and more volume with the shape and atoms relaxed, at 0 K", "program": "dft", "known_error": "In our tests of r²SCAN on nine mostly stiff crystals without moments, the gap's dE/d ln V was on average 1.0 eV from the measured one and its dE/dP 7 meV per GPa, though a soft crystal's error per GPa can be many times that."}, "notes": ["The slopes leave out spin–orbit coupling, which can change them."], "values": {"gap_slope_with_pressure_meV_per_GPa": -59.6, "gap_slope_with_log_volume_eV": 3.92, "least_direct_gap_slope_with_log_volume_eV": 2.34, "hydrostatic_bulk_modulus_GPa": 65.8}, "structure": {"cell": {"a": 7.276, "c": 17.762}, "sites": [["Cu", "3a", 0, 0, 0], ["Cu", "9b", 0.1632, 0.8368, 0.2067], ["Sn", "3a", 0, 0, 0.4279], ["P", "3a", 0, 0, 0.873], ["P", "9b", 0.1631, 0.8369, 0.832], ["P", "9b", 0.1647, 0.8353, 0.7092], ["P", "9b", 0.1713, 0.8287, 0.3326]], "relaxed_in": "r²SCAN", "starting_structure": "a calculated one from the Materials Project"}, "ground_state": {"method": "r²SCAN", "program": "dft", "energy_above_hull_meV_per_atom": 0, "band_gap_eV": 0.59, "band_gap_with_spin_orbit_eV": 0.59, "magnetic_order": "none"}, "notes_on_the_results": {"notes": ["With 2% less and more volume (steps of 0.02 in ln V), and the shape and atoms relaxed, the pressure changes by +1.36 and −1.28 GPa, which is a bulk modulus of 65.8 GPa. Each 1% of volume changes a by 0.36% and c by 0.28%.", "The r²SCAN gap changes by −81 meV when squeezed and by +76 meV when stretched, so dE/d ln V is 3.92 eV and dE/dP is −59.6 meV per GPa.", "The least direct gap changes by −44 meV when squeezed and by +50 meV when stretched, so its dE/d ln V is 2.34 eV and its dE/dP is −35.5 meV per GPa.", "The remaining notes are on the crystal's structure and ground state.", "At its size, the gap in r²SCAN is typically 20 to 40% too narrow, by our tests, and can be under half the real one."]}, "run_times": {"this_property": ["r²SCAN relaxation in a fixed cell, 5 runs (15 atoms, 5×5×5 k-mesh): from 10 s (2 steps) to 17 s (5 steps) on 16 vCPUs (AMD EPYC), summing to 72 s.", "r²SCAN single point with band energies, 3 runs (15 atoms, 108 k-points, bands at 14 k-points): 14 to 17 s each on 4 vCPUs (AMD EPYC), summing to 47 s.", "Together these used 22 vCPU-minutes."]}}